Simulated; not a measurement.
{"formula": "Ta3VRu2", "space_group": "Cmmm", "property": "orbital make-up of the electronic states", "method": {"name": "r²SCAN, with Löwdin's projections of the states", "program": "our DFT code", "known_error": "In our tests on 61 crystals, our DFT code and VASP agreed within 0.05 eV on a centre and 1 point on a share nine times in ten, but another choice of orbitals often changes a share by 10 to 60% of itself, and typically moves a centre by 0.1 eV, or by 0.3 for an early metal's d and 0.7 for a metal's p."}, "notes": ["Our DFT code projects the states on free atoms' orbitals, made orthogonal by Löwdin's method, and our own script averages over energy, so counts and shares are approximate.", "A shell's centre is the mean energy of the middle 80% of its filled states, over all its element's atoms, and its marks are the means around their 10% and 90% points. Its count includes its share of the bonds, so a formally empty shell has one too.", "Energies are from the Fermi level, and states are counted down to −12 eV, or −17 for Ta 5d and V 3d. A shell may have gaps between its marks, so its centre is a mean and needn't be a level. Weight in a distant band can pull a mark far out, and the centre too.", "Densities of states are of both spins, and are converged to about 5%, except beside narrow peaks and in dips. Those at the Fermi level are averaged over about 0.1 eV, so beside a steep edge they take in its tail.", "The rest of the states lies in shells that aren't named, such as most elements' outer s, or in no orbital, as between the atoms. Most metals' empty p shells aren't projected on, so their neighbours' counts and shares take in part of that weight.", "These states are calculated without spin–orbit coupling, which would split Ta 5d."], "values": {"filled_shells": {"Ta 5d": {"electrons_per_atom": 3.9, "centre_eV": -2.97, "lower_mark_eV": -5.1, "upper_mark_eV": -0.9}, "V 3d": {"electrons_per_atom": 4.0, "centre_eV": -1.46, "lower_mark_eV": -3.8, "upper_mark_eV": -0.3}, "Ru 4d": {"electrons_per_atom": 7.3, "centre_eV": -3.52, "lower_mark_eV": -5.2, "upper_mark_eV": -1.7}}, "states_at_the_fermi_level_per_eV_per_atom": 0.45, "mean_states_per_eV_per_atom_in_ranges_from_the_fermi_level": {"−1.5 to 0 eV": 0.78, "−0.3 to 0 eV": 0.56, "0 to 0.3 eV": 0.44, "0 to 1.5 eV": 1.0}, "shares_at_the_fermi_level_percent": {"V 3d": 35, "Ta 5d": 31, "Ru 4d": 20, "the rest": 13}, "states_at_the_fermi_level_per_eV_per_atom_of_its_element": {"Ta 5d": 0.28, "V 3d": 0.96, "Ru 4d": 0.28}}, "structure": {"cell": {"a": 4.446, "b": 13.324, "c": 6.305}, "sites": [["Ta", "4k", 0, 0, 0.2451], ["Ta", "8n", 0, 0.3315, 0.2446], ["V", "4i", 0, 0.1658, 0], ["Ru", "2b", 0.5, 0, 0], ["Ru", "2c", 0.5, 0, 0.5], ["Ru", "4j", 0, 0.1656, 0.5]], "relaxed_in": "r²SCAN", "starting_structure": "a calculated one from the Alexandria database"}, "ground_state": {"method": "r²SCAN", "program": "our DFT code", "energy_above_hull_meV_per_atom": 0, "magnetic_order": "none"}, "notes_on_the_results": {"notes": ["Within 1.5 eV of the Fermi level the density of states, per eV and atom and averaged over about 0.1 eV, is highest (1.43) at +0.95 eV. Within 1.5 eV of the Fermi level it is lowest (0.42) at +0.15 eV."]}, "run_times": {"this_property": ["Our DFT code, r²SCAN single point with density of states (12 atoms, 486 k-points, 2,816-point k-mesh for the density of states): 50 s on 16 vCPUs (AMD EPYC)."]}}